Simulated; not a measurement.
{"formula": "Cs3DyEr2Te6", "space_group": "C2/m", "property": "refractive index and optical absorption", "method": {"name": "r²SCAN+rVV10 by independent particles, moved to HSE06's gap, without excitons, local fields, phonons or spin–orbit coupling", "program": "our DFT code", "known_error": "We have no test with 4f electrons held in the core, and in our tests on 54 other crystals with direct gaps over 1.2 eV, it missed the refractive index measured below the gap by 3% on average."}, "notes": ["If p, d or f levels of Te form a band edge, spin–orbit coupling mixes them, which can brighten a weak or forbidden transition, though not one that parity forbids. The 4f electrons of Dy and Er are held in the core, so every transition from or to them is missing, and the real crystal can absorb light below these onsets.", "The onsets share the error of HSE06's gap. In our tests on six semiconductors with 4f electrons in the core, HSE06's gap was narrower than the measured one, mostly an edge of absorption, by 0.35 eV on average and by up to 0.6.", "Coordinates of k are in the reciprocal axes of the conventional cell.", "The remaining notes are on the crystal's structure and ground state.", "Dy and Er are calculated as trivalent, with their 4f electrons held in the core, so those moments and levels are left out. Their PAW files are pslibrary's, regenerated with an added f projector that was set by agreement with VASP.", "The gap in r²SCAN+rVV10 is typically 20 to 30% too narrow, by our tests.", "With spin–orbit coupling a gap in r²SCAN+rVV10 is usually too narrow, so it needn't be nearer the real one than the gap without.", "The ground state's values with spin–orbit coupling are our DFT code's without it, plus the changes that VASP finds in r²SCAN, since our DFT code can't add it with our PAW files that hold 4f electrons in the core."], "caution": "Some of these results are doubtful; see the notes after them.", "values": {"refractive_index_at_long_wavelengths": 2.47, "electronic_permittivity": 6.1, "refractive_index_at_589_nm": 2.74, "refractive_index_at_589_nm_by_polarisation": {"perpendicular to the ab plane": 2.61, "along a": 2.8, "along b": 2.8}, "birefringence_at_long_wavelengths": 0.104, "birefringence_at_589_nm": 0.19, "abbe_number": null, "onset_of_direct_absorption_at_1_per_μm_eV": 2.85, "onset_above_band_gap_eV": 0.96, "onset_of_direct_absorption_at_10_per_μm_eV": 2.94, "direct_absorption_at_589_nm_per_μm": 0, "efficiency_of_an_ideal_solar_cell_0.5_μm_thick_by_direct_absorption_percent": 4.1}, "structure": {"cell": {"a": 7.74, "b": 13.405, "c": 9.217, "beta": 106.25}, "sites": [["Cs", "2a", 0, 0, 0], ["Cs", "4g", 0, 0.3341, 0], ["Dy", "2d", 0, 0.5, 0.5], ["Er", "4h", 0, 0.1668, 0.5], ["Te", "4i", 0.228, 0, 0.6899], ["Te", "8j", 0.2311, 0.3323, 0.6903]], "relaxed_in": "r²SCAN+rVV10", "starting_structure": "a calculated one from the Alexandria database"}, "ground_state": {"method": "r²SCAN+rVV10", "program": "our DFT code", "energy_above_hull_meV_per_atom": 0, "magnetic_order_without_4f_moments": "none"}, "notes_on_the_results": {"notes": ["Every transition is moved up by 0.43 eV, which makes the least direct gap 2.57 eV, as in HSE06. The band gap in HSE06 is 1.89 eV, and without phonons nothing is absorbed between the two.", "The transition across r²SCAN+rVV10's least direct gap, at a point near k = (0.51, 0.29, −0.45), is forbidden or nearly so: its Kane energy 2|p|²/m is under 0.01 eV. The first transition at that point whose mean Kane energy is 1 eV or more lies 0.40 eV higher.", "The polarisations' onsets lie close together: their spread, from where one reaches 1 per μm to where all do, is 0.01 eV.", "Up to 10 eV, the mean ε₂, smoothed by 0.1 eV, has peaks of 9.9 at 3.3 eV, 8.5 at 5.4 eV and 8.6 at 6.3 eV.", "The mean index rises by 0.3233 from 656 to 486 nm, for an Abbe number of 5.4, which doesn't count, since the crystal absorbs at or near those wavelengths.", "Sunlight (AM1.5G) offers 17.1 mA/cm² above the band gap of 1.89 eV, of which a film 500 nm thick on a mirror, with no reflection at its front, absorbs 2.9 by direct transitions. With only the radiative loss of a perfect absorber with that gap, a film's efficiency would be 4.1%. With so indirect a gap a real film also absorbs with a phonon's help, as silicon does, and could be far more efficient.", "Spin–orbit coupling, which is left out, narrows the least direct gap by an estimated 0.18 eV, and may move the onsets by as much. A solar cell's efficiency could be far from this one.", "The remaining notes are on the crystal's structure and ground state.", "The ground state's band edges weren't searched for again with spin–orbit coupling, so its gap with that may be too wide."]}, "run_times": {"this_property": ["Our DFT code, HSE06 single point with band energies (12 atoms, 3×3×3 k-mesh, bands at 6 k-points): 4.6 min on 16 vCPUs (Intel Xeon).", "Our DFT code, r²SCAN+rVV10 single point with independent-particle optics (12 atoms, 45 k-points, 171 bands, k·p interpolation between the k-points): 2.3 min on 4 vCPUs (Intel Xeon).", "Our DFT code, r²SCAN+rVV10 single point with independent-particle optics (12 atoms, 45 k-points, 1 k-point for the optics, 41 empty bands): 54 s on 4 vCPUs (Intel Xeon).", "Together these used 86 vCPU-minutes."]}}